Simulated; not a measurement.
{"formula": "C16H14N4S2", "space_group": "Pc", "property": "effective masses", "method": {"name": "r²SCAN+rVV10 without spin–orbit coupling or phonons, as the bare bands' conductivity masses, averaged over each edge's carriers at 300 K", "program": "The DFT code and BoltzTraP2 26.3.1"}, "notes": ["A carrier's mass is the harmonic mean over directions.", "The distance to the next band is the least at one k-point, among the states within 0.1 eV of the edge.", "Values are capped at 50 mₑ. A heavier mass is only rough, and the interpolation's noise can make it far too light.", "Coordinates of k are in the reciprocal axes of the conventional cell.", "The remaining notes are on the crystal's structure and ground state.", "In a crystal of molecules, the gap in r²SCAN+rVV10 was typically 35 to 45% narrower than by G₀W₀ in our tests."], "caution": "Some of these results are doubtful; see the notes after them.", "structure": {"cell": {"a": 13.866, "b": 4.485, "c": 12.024, "beta": 103.61}, "sites": [["C", "2a", 0, -0.0109, 0], ["C", "2a", 0.0603, 0.1134, 0.602], ["C", "2a", 0.1281, 0.2554, 0.9651], ["C", "2a", 0.1577, -0.0168, 0.1274], ["C", "2a", 0.292, 0.4084, 0.4404], ["C", "2a", 0.3666, 0.4178, 0.8944], ["C", "2a", 0.3713, 0.4561, 0.7806], ["C", "2a", 0.4343, 0.2261, 0.9643], ["C", "2a", 0.4414, 0.3022, 0.7375], ["C", "2a", 0.5055, 0.0727, 0.9216], ["C", "2a", 0.5078, 0.1102, 0.8071], ["C", "2a", 0.5773, 0.1375, 0.4955], ["C", "2a", 0.7112, 0.4581, 0.2616], ["C", "2a", 0.7424, 0.1787, 0.1182], ["C", "2a", 0.8107, 0.4694, 0.7971], ["C", "2a", 0.8731, 0.4098, 0.2338], ["H", "2a", 0.0325, 0.2596, 0.6586], ["H", "2a", 0.21, 0.0902, 0.7048], ["H", "2a", 0.2993, 0.4458, 0.5314], ["H", "2a", 0.2997, 0.17, 0.4264], ["H", "2a", 0.3201, 0.3925, 0.2256], ["H", "2a", 0.4318, 0.1969, 0.0533], ["H", "2a", 0.4449, 0.3335, 0.6492], ["H", "2a", 0.5617, -0.0117, 0.7723], ["H", "2a", 0.5661, 0.3644, 0.4619], ["H", "2a", 0.5691, 0.1406, 0.5833], ["H", "2a", 0.6575, 0.4557, 0.8063], ["H", "2a", 0.8386, 0.3294, 0.8708], ["H", "2a", 0.9524, 0.4528, 0.2577], ["H", "2a", 0.9229, 0.0795, 0.4735], ["N", "2a", 0.0328, 0.1742, 0.9307], ["N", "2a", 0.1931, 0.1682, 0.0592], ["N", "2a", 0.6755, 0.2805, 0.1719], ["N", "2a", 0.8399, 0.2351, 0.1436], ["S", "2a", 0.1633, 0.5109, 0.871], ["S", "2a", 0.7074, 0.0654, 0.5015]], "relaxed_in": "r²SCAN+rVV10", "starting_structure": "a measured one from the Crystallography Open Database"}, "values": {"electron_mass_mₑ": 2.0, "electron_masses_by_direction_mₑ": {"along b": 1.3, "at 12° from the normal to the bc plane": 1.6, "at 12° from c": 9.8}, "electron_density_of_states_mass_mₑ": 2.3, "effective_density_of_conduction_states_at_300_K_per_cm3": 8.6e+19, "conduction_bottom_at": "zone-boundary point k = (0.5, 0, 0)", "distance_to_the_next_conduction_band_eV": 0.0, "hole_mass_mₑ": 6.0, "hole_masses_by_direction_mₑ": {"along b": 2.1, "at 7° from a": 36, "at 7° from the normal to the ab plane": "over 50"}, "hole_density_of_states_mass_mₑ": 8.2, "effective_density_of_valence_states_at_300_K_per_cm3": 5.9e+20, "valence_top_at": "zone-boundary point k = (0, 0.5, 0)", "distance_to_the_next_valence_band_eV": 0.0}, "ground_state": {"method": "r²SCAN+rVV10", "program": "dft", "energy_above_hull_meV_per_atom": 234, "magnetic_order": "none"}, "notes_on_the_results": {"notes": ["Holes, whose edge lies at the zone-boundary point k = (0, 0.5, 0): 2.15 mₑ along b, 36.4 at 7° from a and 120 at 7° from the normal to the ab plane, with a harmonic mean of 6.00. Their density-of-states mass, with all bands and valleys, is 8.19 mₑ. Two bands meet at the edge, to within 5 meV.", "The remaining notes are on the crystal's structure and ground state.", "Its volume ends 7% smaller than in the measured structure from which it began. The calculation leaves out thermal and zero-point expansion."], "on_the_method": {"known_error": "We have no test on crystals of molecules or on bands as narrow as its holes', whose masses depend strongly on the functional, and whose real carriers often hop as small polarons."}}, "run_times": {"this_property": ["r²SCAN+rVV10 single point with band energies, 7 runs (72 atoms, 16 k-points): from 9 s (bands at 1 k-point) to 2.0 min (bands at 320 k-points) on 16 vCPUs (AMD EPYC), summing to 6.2 min.", "BoltzTraP2, band interpolation and Boltzmann transport (72 atoms, 11 bands, 405 irreducible k-points): 13 s on 4 vCPUs (Intel Xeon).", "Together these used 1.7 vCPU-hours."]}}